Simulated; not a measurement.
{"formula": "Pd2AgSi4", "space_group": "R-3m", "property": "electric field gradients and quadrupole couplings", "method": {"name": "r²SCAN", "program": "our DFT code", "known_error": "In our tests on 74 crystals, 83 quadrupole couplings of various elements lay typically 10% from the measured ones, and within 25% four times in five, though small ones can be far off."}, "notes": ["The gradients are for atoms at rest. Vzz is the tensor's principal value of largest size. A coupling is the size of eQVzz/h, for the isotope's tabulated quadrupole moment Q (Stone, IAEA, INDC(NDS)-0833, 2021). A site's number counts its element's sites in the structure's order.", "The gradient at Pd is what is left of large parts that cancel. In our repeats of gradients over 0.3 × 10²¹ V/m² that passed our other checks, our DFT code's and VASP's sizes differed by over a quarter at 3 of 36 sites of Pd and 12 of 55 of Pt."], "caution": "Some of these results are doubtful; see the notes after them.", "values": {"sites": {"Pd": {"Vzz_1e21_V_per_m2": 3.39, "asymmetry": 0.0, "Vzz_axis": "along c (along its bonds to Ag and Si)", "isotope": "105Pd", "quadrupole_coupling_size_MHz": 54.2, "highest_NQR_line_MHz": 16.2}, "Ag": {"Vzz_1e21_V_per_m2": -9.16, "asymmetry": 0.0}, "Si1": {"Vzz_1e21_V_per_m2": 0.77, "asymmetry": 0.0}, "Si2": {"Vzz_1e21_V_per_m2": 2.97, "asymmetry": 0.0}}}, "structure": {"cell": {"a": 3.949, "c": 25.867}, "sites": [["Pd", "6c", 0, 0, 0.1034], ["Ag", "3a", 0, 0, 0], ["Si", "6c", 0, 0, 0.1977], ["Si", "6c", 0, 0, 0.3966]], "relaxed_in": "r²SCAN", "starting_structure": "a guess, made by putting other elements into a known structure and scaling its cell"}, "ground_state": {"method": "r²SCAN", "program": "our DFT code", "energy_above_hull_meV_per_atom": 223, "magnetic_order": "none"}, "notes_on_the_results": {"notes": ["By Löwdin's projections, Pd's d orbitals hold 9.17 electrons, and dxy + dx²−y² − (dxz + dyz)/2 − dz² is 0.00, with z along the axis of Vzz. These counts move charge from anions to cations, so they compare only between sites with like neighbours, and to about 0.03 electron. A positive imbalance makes Vzz more positive, but uneven p orbitals, which aren't counted, often outweigh it.", "At Ag, Si1 and Si2, a coarser mesh of k-points may change the gradient by up to a quarter, or by 0.04 × 10²¹ V/m² where it is small."]}, "run_times": {"this_property": ["Our DFT code, r²SCAN single point with electric field gradients (7 atoms, 4,096 k-points): 12 s on 16 vCPUs (AMD EPYC).", "Our DFT code, r²SCAN single point with electric field gradients (7 atoms, 2,000 k-points): 23 s on 4 vCPUs (AMD EPYC).", "Our DFT code, r²SCAN single point (7 atoms, 800 k-points): 11 s on 4 vCPUs (AMD EPYC).", "Together these used 5.5 vCPU-minutes."]}}